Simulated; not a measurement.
{"formula": "ZnAlAsS", "space_group": "R3m", "property": "point defect", "of": {"defect": "Pm on Zn's site"}, "method": {"name": "r²SCAN supercell at one k-point, searched from several starting structures in PBEsol, corrected for its size, and set against HSE06's band edges, with the 4f electrons of Pm held in the core, as many as Pm³⁺ has", "program": "VASP 6.6.1, with our DFT code for the band edges and the permittivity, and pydefect 0.10.1 for the correction", "known_error": "This sort of defect wasn't checked systematically, but donors' levels deeper than 0.1 eV were 0.4 eV from measured ones on average, and anion vacancies' 0.6 eV; any level at which the 4f shell of Pm gains or loses an electron is missing, and so is any charge that needs one; formation energies were 0.5 eV off for Schottky and Frenkel pairs, nearly all in halides, and a like calculation of neutral oxygen vacancies was 0.8 eV off."}, "notes": ["Charges from +1 to −3 were calculated, in a supercell of 48 atoms whose images lie 10.4 Å apart. There, at one mean-value k-point, away from Γ, VASP relaxed 20 defect structures with PBEsol, and then, with r²SCAN, the best at each charge that the defect held. A relaxation stops, often at its first step in the second functional, once it is predicted to gain under 4 meV more in the first or 8 meV in the second, and that gain is counted. One that runs out of steps may have up to 50 meV left. The size correction (after Kumagai and Oba) uses a static permittivity of 9.5 to 9.9 by axis.", "The 4f electrons of Pm are held in the core, so any band edge, level or trapping that they would bring is left out.", "This Pm has its usual valence at a charge of +1, so at −1 the last electrons may be trapped on the host's atoms beside it. Only the nearest neighbours are listed, so longer bonds may be left out.", "The remaining notes are on the crystal's structure and ground state.", "The gap in r²SCAN is typically 20 to 30% too narrow, by our tests."], "caution": "Some of these results are doubtful; see the notes after them.", "structure": {"cell": {"a": 3.932, "c": 19.068}, "sites": [["Zn", "3a", 0, 0, 0], ["Al", "3a", 0, 0, 0.4972], ["As", "3a", 0, 0, 0.8733], ["S", "3a", 0, 0, 0.3762]], "relaxed_in": "r²SCAN", "starting_structure": "a calculated one from the Alexandria database"}, "values": {"host_band_gap_eV": 2.27, "stable_charges": [1, -1], "further_charges_may_be_stable": true, "transition_levels": [{"charges": "+1/-1", "above_valence_band_eV": 2.14, "below_conduction_band_eV": 0.13}], "formation_energy_with_fermi_level_at_valence_band_top_eV": {"+1": 0.58, "-1": 4.86, "-2": 7.68}, "formation_energy_with_fermi_level_in_mid_gap_eV": 1.71, "growth_for_these_energies": {"favours_the_defect": "most", "chemical_potentials_from_elements_at_0_K_eV": {"Pm": -3.05, "Zn": 0.0}, "in_equilibrium_with": ["solid ZnS from the Materials Project", "solid Pm₂S₃ (structure by analogy)", "solid PmZn₁₁ (structure by analogy)"]}}, "ground_state": {"method": "r²SCAN", "program": "our DFT code", "energy_above_hull_meV_per_atom": 3, "magnetic_order": "none"}, "notes_on_the_results": {"notes": ["Aligned by the mean electrostatic potential, HSE06's valence-band top lies 0.27 eV below r²SCAN's, and its conduction-band bottom 0.19 eV above r²SCAN's, whose gap is 1.81 eV with the supercell's settings. Unless it is said below, a deep level stays put while those edges move, so its depth changes by that edge's shift.", "The level (+1/−1) takes more than one electron at once, but there the charge 0 lies 0.04 eV higher with its electron self-trapped (and its self-interaction taken out), so near that a negative U isn't shown.", "At a charge of +1, it has 3 S at 2.68 Å and 1 As at 2.91 Å, where Zn had 3 S at 2.41 Å and 1 As at 2.42 Å, and lies 0.6 Å off the site. At a charge of −1, it has 3 S at 2.68 to 2.78 Å, 1 As at 2.91 Å and 2 Zn at 3.05 to 3.12 Å, where Zn had 3 S at 2.41 Å and 1 As at 2.42 Å, and lies 0.6 Å off the site, and 2 Zn atoms have moved 0.9 to 1.0 Å towards the defect's site.", "These energies put the crystal 3 meV per atom above its competing phases of other formulas, which is within the functional's error, so it is taken as level with them, which narrows the chemical potentials' range or fixes them.", "These further numbers aren't settled. The distortion that traps the electron costs 0.16 eV, so that its light would peak at 2.02 eV.", "With the Fermi level at the valence-band top, the formation energy is 2.76 eV at a charge of 0 and 11.36 eV at −3. By these runs those charges are never stable, and in a larger cell the defect may not keep −3."]}, "run_times": {"this_property": ["Our DFT code, r²SCAN single point (4 atoms, 108 k-points): 5 s on 4 vCPUs (AMD EPYC).", "Our DFT code, HSE06 single point (4 atoms, 108 k-points): 8 s on 16 vCPUs (AMD EPYC).", "Our DFT code, r²SCAN single point with band energies (4 atoms, 256 k-points, bands at 4 k-points): 6 s on 4 vCPUs (AMD EPYC).", "Our DFT code, r²SCAN DFPT Γ-point phonons, permittivity and Born charges with their ground state (4 atoms, 196 k-points, further k-points of its own for the field's response): 27 s on 4 vCPUs (AMD EPYC).", "pydefect, finite-size charge corrections, 30 runs: 2 to 3 s each on 4 vCPUs, summing to 69 s.", "Its runs, timed or not, include those on the perfect crystal, and any on an element, but not those behind its hull of competing phases."]}}